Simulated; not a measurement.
{"formula": "Ga0.9In0.1TaO4", "space_group": "P2/c", "property": "random alloy", "of": {"alloy": "Ga1-xInxTaO4", "x": 0.1}, "method": {"name": "r²SCAN on a special quasirandom cell of 120 atoms, at 0 K and without the entropy of mixing; the gap is HSE06's without spin–orbit coupling, self-consistent on one k-point, plus what a dense mesh adds in the end members, and with degenerate band edges averaged", "program": "The DFT code, and icet 4.0 for the arrangement"}, "notes": ["A point with no name holds a band edge of an end member, and in the alloy may lie on a valley's slope.", "In our tests two codes' mixing energies differed by up to 1.3 meV per atom, which here would be 0.09 eV in the interaction parameter.", "The cell holds only 2 In atoms, so it is a rough stand-in for a random alloy, above all for the bowing.", "The distances are means over each shared site's 6 nearest atoms.", "Our list of phases has no other structure of this formula, so none was compared.", "Coordinates of k are in the reciprocal axes of the conventional cell."], "structure": {"cell": {"a": 4.615, "b": 5.602, "c": 4.987, "beta": 90.28}, "sites": [[{"Ga": 0.9, "In": 0.1}, "2e", 0, 0.1634, 0.25], ["Ta", "2f", 0.5, 0.679, 0.25], ["O", "4g", 0.2302, 0.1146, 0.9185], ["O", "4g", 0.2732, 0.3872, 0.4214]], "relaxed_in": "r²SCAN", "starting_structure": "one between the relaxed GaTaO4 and InTaO4, both begun in the structure of GaTaO4, which is a calculated one from the Materials Cloud three-dimensional crystals database, as copied in the data set Massive Atomic Diversity"}, "values": {"band_gap_eV": 5.2, "band_gap_with_spin_orbit_eV": 5.19, "gap_type": "indirect", "valence_top_at": "Γ", "conduction_bottom_at": "near k = (0.12, 0.01, −0.45)", "least_direct_gap_eV": 5.44, "gaps_to_the_conduction_edge_at_other_points_eV": {"near k = (0.29, 0.49, 0.35)": 5.37, "zone-boundary point k = (0, 0.5, 0)": 5.58}, "bowing_at_this_x_eV": -0.04, "end_members_gaps_in_this_structure_eV": {"GaTaO4": 5.17, "InTaO4": 5.32}, "mixing_energy_meV_per_atom": 5.6, "interaction_parameter_eV_per_shared_site": 0.373, "formation_energy_eV_per_atom": -2.676, "density_g_per_cm3": 8.22, "volume_Å3_per_atom": 10.75, "volume_above_vegards_law_percent": 0.0, "mean_nearest_neighbour_distances_Å": {"Ga–O": 1.99, "In–O": 2.13}}, "ground_state": {"method": "r²SCAN", "program": "dft", "energy_above_hull_meV_per_atom": 6}, "notes_on_the_results": {"notes": ["The bowing is of the gap from Γ to near k = (0.12, 0.01, −0.45), which is 5.17 eV in GaTaO4 and 5.46 in InTaO4.", "The structure is the supercell's average, in GaTaO4's symmetry, and the atoms lie up to 0.15 Å from its sites. A learned potential took the relaxation's first steps, and DFT finished it.", "The formation energy is relative to α-Ga, tetragonal In, bcc Ta and O₂ molecules."], "on_the_method": {"known_error": "In our tests on 35 oxides of early transition metals to which it gave over 4 eV, HSE06's gap was always wider than the measured one, mostly an edge of absorption, by 1.0 eV on average."}}, "run_times": {"this_property": ["r²SCAN single point, 7 runs (12 atoms): from 3 s (48 k-points) to 36 s (300 k-points) on 4 vCPUs, summing to 1.8 min.", "r²SCAN relaxation, 2 runs (12 atoms, 72 k-points, 6 steps): 8 to 10 s each on 4 vCPUs (AMD EPYC).", "r²SCAN relaxation (120 atoms, 2×2×2 k-mesh, 5 steps): 60 s on 16 vCPUs (AMD EPYC).", "r²SCAN single point with band energies, 3 runs: from 8 s (12 atoms, 72 k-points, bands at 149 k-points) to 43 s (120 atoms, 1 k-point, bands at 8 k-points) on 16 vCPUs (AMD EPYC), summing to 60 s.", "r²SCAN single point with band energies, 6 runs (12 atoms): from 7 s (72 k-points, bands at 85 k-points) to 11 s (72 k-points, bands at 99 k-points) on 4 vCPUs, summing to 49 s.", "r²SCAN+SOC single point with band energies (12 atoms, 48 k-points, bands at 16 k-points): 6 s on 16 vCPUs (AMD EPYC).", "r²SCAN+SOC single point with band energies, 2 runs (12 atoms, 10 k-points, bands at 6 k-points): 12 to 13 s each on 4 vCPUs (AMD EPYC).", "The learned potential PET-MAD, first guess at the structure, which DFT may not use (12 atoms): 19 s on 4 vCPUs (AMD EPYC).", "The learned potential PET-MAD, relaxations of the shaken end members, with the choice of their supercell (120 atoms): 58 s on 4 vCPUs (AMD EPYC).", "HSE06 single point with band energies, 4 runs (12 atoms, bands at 6 k-points): from 20 s (10 k-points) to 23 s (36 k-points) on 16 vCPUs (AMD EPYC), summing to 87 s.", "icet and the learned potential PET-MAD, search for a special quasirandom structure, and its relaxation to start DFT from (120 atoms): 49 s on 4 vCPUs (AMD EPYC).", "HSE06 single point with unfolded bands (120 atoms, 1 k-point, bands at 6 k-points): 35 min on 16 vCPUs (AMD EPYC).", "Together these used 11 vCPU-hours.", "Of these, the runs added for a random alloy's supercell (methods run: r²SCAN, a learned potential, HSE06, r²SCAN+SOC) used 11 vCPU-hours.", "A calculation may also rest on runs that weren't added for it.", "Its runs, timed or not, include those on its pure end members."]}}